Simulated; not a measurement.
{"formula": "Y4MgRh2Cu", "space_group": "P4/mmm", "property": "relaxed structure and formation energy", "method": {"name": "r²SCAN", "program": "dft", "known_error": "On alloys and other crystals with few anions or none in our tests, it missed measured formation enthalpies by 0.05 eV per atom and volumes by 1.5% on average. Its competing phases and elements may have used any of our builds. Put on one zero, their energies agreed within 0.13 meV per atom in nine of ten, but about one magnetic run in fifty ended in another state."}, "notes": ["A learned potential took the relaxation's first steps, and DFT finished it. No distortion of lower symmetry was looked for, except any that an order of spins or orbitals brings, so the crystal may be unstable against one.", "The hull is built from a list of measured and predicted phases of these elements, in the same method. Most of those were relaxed by a learned potential and then loosely by DFT, which in a few left the potential's cell as it was.", "In our tests the cohesive energies of 22 transition metals missed by 0.4 eV per atom on average, and a compound carries its elements' errors in proportion.", "The states at the Fermi level are averaged over about 0.1 eV.", "A label such as Rh1 counts that element's sites, in the structure's order.", "The formation energy is relative to hcp Y (ferromagnetic in r²SCAN, unlike the real metal; the moments lower that metal by about 40 meV per Y atom), hcp Mg, fcc Rh and fcc Cu.", "Our list of phases has no other structure of this formula, so none was compared."], "structure": {"cell": {"a": 4.94, "c": 7.05}, "sites": [["Y", "4i", 0, 0.5, 0.2612], ["Mg", "1a", 0, 0, 0], ["Rh", "1b", 0, 0, 0.5], ["Rh", "1c", 0.5, 0.5, 0], ["Cu", "1d", 0.5, 0.5, 0.5]], "relaxed_in": "r²SCAN", "before_relaxation": {"source": "a calculated one from the Open Quantum Materials Database", "space_group": "P4/mmm", "cell": {"a": 4.97, "c": 7.054}, "sites": [["Y", "4i", 0, 0.5, 0.2603], ["Mg", "1a", 0, 0, 0], ["Rh", "1b", 0, 0, 0.5], ["Rh", "1c", 0.5, 0.5, 0], ["Cu", "1d", 0.5, 0.5, 0.5]]}}, "values": {"formation_energy_eV_per_atom": -0.477, "energy_above_hull_meV_per_atom": 88, "cohesive_energy_eV_per_atom": 4.6, "band_gap_eV": 0.0, "states_at_fermi_level_per_eV_per_atom": 0.59, "unenhanced_sommerfeld_coefficient_mJ_per_K2_per_mol_of_atoms": 1.4, "density_g_per_cm3": 6.27, "volume_Å3_per_atom": 21.51, "magnetic_order": "none", "dimensions_of_bonding": 3, "is_polar": false, "nearest_neighbours_Å": {"Y–Cu": 2.99, "Y–Rh": 2.99, "Y–Mg": 3.08}, "neighbours": {"Y": "4 Rh (2 at 2.99 and 2 at 3.08 Å), 2 Cu at 2.99 Å, 2 Mg at 3.08 Å and 6 Y (1 at 3.37, 4 at 3.49 and 1 at 3.68 Å)", "Mg": "8 Y at 3.08 Å and 6 Rh (4 at 3.49 and 2 at 3.53 Å)", "Rh1": "8 Y at 2.99 Å, 4 Cu at 3.49 Å and 2 Mg at 3.53 Å", "Rh2": "8 Y at 3.08 Å, 4 Mg at 3.49 Å and 2 Cu at 3.53 Å", "Cu": "8 Y at 2.99 Å and 6 Rh (4 at 3.49 and 2 at 3.53 Å)"}, "lowest_mixture_of_other_formulas": [{"formula": "Y5Rh3", "space_group": "P4/ncc", "share_of_atoms": 0.5, "formation_energy_eV_per_atom": -0.737, "structure_is_by_analogy": true}, {"formula": "Y2MgCu2", "space_group": "P4/mbm", "share_of_atoms": 0.312, "formation_energy_eV_per_atom": -0.232, "structure_is_from": "the Materials Project"}, {"formula": "YMgRh", "space_group": "Pnma", "share_of_atoms": 0.188, "formation_energy_eV_per_atom": -0.664, "structure_is_by_analogy": true}], "energy_above_that_mixture_meV_per_atom": 88}, "notes_on_the_results": {"notes": ["No lower state came from starting with parallel spins."]}, "run_times": {"relaxation_and_ground_state": ["The learned potential PET-MAD, first guess at the structure, which DFT may not use (8 atoms): 18 s on 4 vCPUs (Intel Xeon).", "r²SCAN single point, 5 runs (8 atoms): from 6 s (64 k-points, spin-polarised) to 13 s (245 k-points, spin-polarised, light settings) on 4 vCPUs, summing to 42 s.", "r²SCAN relaxation (8 atoms, 216 k-points, 4 steps): 18 s on 4 vCPUs (Intel Xeon).", "r²SCAN single point with band energies (8 atoms, 256 k-points, bands at 144 k-points): 7 s on 16 vCPUs (AMD EPYC).", "Together these used 7.1 vCPU-minutes."]}}